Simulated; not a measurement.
{"formula": "SrLaAu2Ge2", "space_group": "Imm2", "property": "relaxed structure and formation energy", "method": {"name": "r²SCAN", "program": "our DFT code", "known_error": "On alloys and other crystals with few anions or none in our tests, it missed measured formation enthalpies by 0.05 eV per atom and volumes by 1.5% on average. Its competing phases and elements may have used any of our builds. Put on one zero, their energies agreed within 0.13 meV per atom in nine of ten, but about one magnetic run in fifty ended in another state."}, "notes": ["The values with spin–orbit coupling rest on a further run, with no atom moved. All the others leave it out. In our tests on six compounds, our DFT code and VASP differed by 0.01 eV per atom on average in the coupling's effect on the formation energy.", "The hull is built from a list of measured and predicted phases of these elements, in the same method. Most of those were relaxed by a learned potential and then loosely by DFT, which in a few left the potential's cell as it was.", "In our tests the cohesive energies of 22 transition metals missed by 0.4 eV per atom on average, and a compound carries its elements' errors in proportion.", "The states at the Fermi level are averaged over about 0.1 eV.", "Our list of phases has no other structure of this formula, so none was compared."], "caution": "Some of these results are doubtful; see the notes after them.", "structure": {"cell": {"a": 4.438, "b": 8.638, "c": 7.699}, "sites": [["Sr", "2a", 0, 0, 0], ["La", "2b", 0, 0.5, -0.0086], ["Au", "4d", 0, 0.2516, 0.3282], ["Ge", "4d", 0, 0.2386, 0.6618]], "relaxed_in": "r²SCAN", "before_relaxation": {"source": "a calculated one, made by putting other elements into a structure from the Materials Project or the Crystallography Open Database and relaxing it with the learned potential PET-OMat", "space_group": "Imm2", "cell": {"a": 4.673, "b": 7.711, "c": 7.919}, "sites": [["Sr", "2a", 0, 0, 0], ["La", "2b", 0, 0.5, 0.054], ["Au", "4d", 0, 0.2218, 0.3654], ["Ge", "4d", 0, 0.2989, 0.6972]]}}, "values": {"formation_energy_eV_per_atom": -0.846, "energy_above_hull_meV_per_atom": 19, "cohesive_energy_eV_per_atom": 4.23, "band_gap_eV": 0.0, "states_at_fermi_level_per_eV_per_atom": 0.51, "unenhanced_sommerfeld_coefficient_mJ_per_K2_per_mol_of_atoms": 1.2, "density_g_per_cm3": 8.62, "volume_Å3_per_atom": 24.6, "magnetic_order": "none", "formation_energy_with_spin_orbit_eV_per_atom": -0.865, "band_gap_with_spin_orbit_eV": 0.0, "states_at_fermi_level_with_spin_orbit_per_eV_per_atom": 0.54, "dimensions_of_bonding": 3, "is_polar": true, "nearest_neighbours_Å": {"Au–Ge": 2.56, "La–Ge": 3.3, "Sr–Ge": 3.32}, "neighbours": {"Sr": "6 Ge (2 at 3.32 and 4 at 3.40 Å) and 6 Au (2 at 3.33 and 4 at 3.36 Å)", "La": "6 Ge (4 at 3.30 and 2 at 3.40 Å) and 6 Au (4 at 3.35 and 2 at 3.37 Å)", "Au": "3 Ge (2 at 2.56 and 1 at 2.57 Å), 3 Sr (1 at 3.33 and 2 at 3.36 Å) and 3 La (2 at 3.35 and 1 at 3.37 Å)", "Ge": "3 Au (2 at 2.56 and 1 at 2.57 Å), 3 La (2 at 3.30 and 1 at 3.40 Å) and 3 Sr (1 at 3.32 and 2 at 3.40 Å)"}, "lowest_mixture_of_other_formulas": [{"formula": "LaAuGe", "space_group": "P6_3mc", "share_of_atoms": 0.5, "formation_energy_eV_per_atom": -0.977, "structure_is_from": "the Materials Project"}, {"formula": "SrAuGe", "space_group": "Imm2", "share_of_atoms": 0.5, "formation_energy_eV_per_atom": -0.752, "structure_is_from": "our own calculations"}], "energy_above_that_mixture_meV_per_atom": 19}, "notes_on_the_results": {"notes": ["DFT reaches this structure both by itself and after a learned potential has taken the relaxation's first steps. No distortion of lower symmetry was looked for, except any that an order of spins or orbitals brings, so the crystal may be unstable against one.", "The crystal's relaxation moved far from the starting structure.", "The formation energy is relative to fcc Sr (ferromagnetic in r²SCAN, unlike the real metal; the moments lower that metal by about 8 meV per Sr atom), double hcp La, fcc Au and diamond Ge.", "No lower state came from starting with parallel spins."]}, "run_times": {"relaxation_and_ground_state": ["The learned potential PET-MAD, first guess at the structure, which DFT may not use (6 atoms): 21 s on 4 vCPUs (AMD EPYC).", "Our DFT code, r²SCAN single point, 4 runs (6 atoms): from 6 s (256 k-points, light settings) to 25 s (576 k-points) on 4 vCPUs, summing to 66 s.", "Our DFT code, r²SCAN single point (6 atoms, 256 k-points, spin-polarised, light settings): 7 s on 16 vCPUs (AMD EPYC).", "Our DFT code, r²SCAN single point (6 atoms, 256 k-points, spin-polarised, light settings): 3 s on one H100 GPU.", "Our DFT code, r²SCAN relaxation, 3 runs (6 atoms): from 6 s (96 k-points, 2 steps) to 69 s (288 k-points, 8 steps) on 4 vCPUs (Intel Xeon), summing to 1.9 min.", "Our DFT code, r²SCAN single point with band energies (6 atoms, 375 k-points, bands at 231 k-points): 57 s on 4 vCPUs (Intel Xeon 6975P-C).", "Our DFT code, r²SCAN single point with density of states (6 atoms, 144 k-points, 1,152-point k-mesh for the density of states): 15 s on 4 vCPUs (AMD EPYC 9R45).", "Our DFT code, r²SCAN+SOC single point with density of states (6 atoms, 144 k-points, 1,152-point k-mesh for the density of states): 4 s on one H100 GPU.", "Together these used 20 vCPU-minutes and 7 s of an H100."]}}